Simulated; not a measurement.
{"formula": "V5Ru4Ir", "space_group": "P4/mmm", "property": "plasma frequency and Fermi velocity", "method": {"name": "r²SCAN", "program": "The DFT code and BoltzTraP2 26.3.1", "known_error": "In our tests on 28 metals, its plasma frequencies missed the measured ones by 13% in the median and were mostly too high, most of all in the magnets Fe and FeSn, at 1.7 and 2.6 times the measured."}, "notes": ["BoltzTraP2 interpolated the bands from 1020 irreducible k-points. The sums over the Fermi surface are at 300 K, without spin–orbit coupling. The plasma frequency is Drude's, unscreened. All electrons are taken to have one mean free path λ, which isn't calculated. Correlations that make electrons heavier are left out.", "These are the figures of the magnetic order that is given, and can change much with that order.", "The remaining notes are on the crystal's structure and ground state.", "r²SCAN can give a metal moments that are too large, or that the real one lacks, and can choose the wrong order."], "caution": "The crystal's structure or ground state is in some doubt; see the notes after the results.", "values": {"plasma_frequency_eV": 4.33, "rms_fermi_velocity_1e5_m_per_s": 3.3, "resistivity_times_mean_free_path_1e-16_ohm_m2": 9.65, "lowest_plasma_frequency_eV": 2.67, "highest_plasma_frequency_eV": 4.95, "resistivity_times_mean_free_path_along_best_axis_1e-16_ohm_m2": 7.42, "resistivity_times_mean_free_path_along_worst_axis_1e-16_ohm_m2": 24.2, "spin_polarisation_of_current_percent": 8}, "structure": {"cell": {"a": 2.898, "c": 16.156}, "sites": [["V", "1a", 0, 0, 0], ["V", "2g", 0, 0, 0.195], ["V", "2g", 0, 0, 0.3931], ["Ru", "2h", 0.5, 0.5, 0.0978], ["Ru", "2h", 0.5, 0.5, 0.2864], ["Ir", "1d", 0.5, 0.5, 0.5]], "relaxed_in": "r²SCAN", "starting_structure": "a calculated one from the Alexandria database"}, "ground_state": {"method": "r²SCAN", "program": "dft", "energy_above_hull_meV_per_atom": 82, "magnetic_order": "ferrimagnetic", "kind_of_order_is_decided_in_this_method": false}, "notes_on_the_results": {"notes": ["The plasma frequency is 4.95 eV in the ab plane and 2.67 along c, with a root mean square of 4.33.", "The resistivity times λ is 7.42 × 10⁻¹⁶ Ω m² in the ab plane and 24.2 along c, with a harmonic mean of 9.65.", "The mean plasma frequency is 3.18 eV for the majority spin and 2.93 eV for the minority spin, which add in squares. In these sums the two spins have 0.42 and 0.47 states per eV and atom, with root-mean-square velocities of 3.53 and 3.08 × 10⁵ m/s. With one relaxation time, the current's spin polarisation is 8%, in favour of the majority spin.", "The remaining notes are on the crystal's structure and ground state.", "The magnetic order is undecided, since the lowest states are too close to rank with confidence."]}, "run_times": {"this_property": ["r²SCAN single point with band energies, 9 runs (10 atoms, 676 k-points, spin-polarised): from 13 s (bands at 63 k-points) to 77 s (bands at 320 k-points) on 16 vCPUs, summing to 3.4 min.", "BoltzTraP2, band interpolation and Boltzmann transport, 4 runs (10 atoms): from 10 s (28 bands, 63 irreducible k-points) to 21 s (30 bands, 1,020 irreducible k-points) on 4 vCPUs (AMD EPYC), summing to 58 s.", "Together these used 58 vCPU-minutes."]}}